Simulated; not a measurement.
{"formula": "NaCr(SeO4)2", "space_group": "C2/m", "property": "magnetic ground state among collinear orders", "method": {"name": "r²SCAN", "program": "dft", "known_error": "On insulators without a U in our tests, it told rightly whether a magnet has a net moment or is an antiferromagnet in 124 of 135, missed measured ordered moments by 0.4 μB on average, and gave an order to 9 of 22 that really have none. Its competing phases and elements may have used any of our builds. Put on one zero, their energies agreed within 0.13 meV per atom in nine of ten, but about one magnetic run in fifty ended in another state."}, "notes": ["The moments are spins alone, and a site's is that within a sphere whose radius is about 0.4 of its atom's shortest bond."], "caution": "Some of these results are doubtful; see the notes after them.", "structure": {"cell": {"a": 8.169, "b": 5.408, "c": 7.089, "beta": 91.93}, "sites": [["Na", "2a", 0, 0, 0], ["Cr", "2c", 0, 0, 0.5], ["Se", "4i", 0.3637, 0, 0.7198], ["O", "4i", 0.2382, 0, 0.5324], ["O", "4i", 0.2841, 0, 0.9237], ["O", "8j", 0.0159, 0.2515, 0.296]], "relaxed_in": "r²SCAN", "starting_structure": "a calculated one from the Open Quantum Materials Database"}, "values": {"magnetic_order": "antiferromagnetic", "kind_of_order_is_decided_in_this_method": true, "net_moment_μB_per_formula_unit": 0.0, "site_moments_μB": {"Cr": [2.39, -2.39]}, "list_of_orders": [{"order": "the ground state's order (spins opposed in half of the Cr–Cr pairs at 4.90 Å and none at 7.09 Å)", "energy_meV_per_magnetic_atom": -6.0}, {"order": "spins opposed in half of the Cr–Cr pairs at 4.90 Å and all at 7.09 Å", "energy_meV_per_magnetic_atom": -6.0}, {"order": "spins opposed in all of the Cr–Cr pairs at 4.90 Å and all at 7.09 Å", "energy_meV_per_magnetic_atom": -2.3}, {"order": "spins opposed in all of the Cr–Cr pairs at 4.90 Å and none at 7.09 Å", "energy_meV_per_magnetic_atom": -2.3}, {"order": "parallel spins", "energy_meV_per_magnetic_atom": 0}]}, "ground_state": {"method": "r²SCAN", "program": "dft", "energy_above_hull_meV_per_atom": 0}, "notes_on_the_results": {"notes": ["By their coarse meshes of k-points, the list's energies can be several meV off.", "Spins are opposed in half of the Cr–Cr pairs at 4.90 Å and in all at 5.41 Å. The spins form alternating (110) layers, 4.5 Å apart.", "This is the lowest state found from seven collinear starts. The list's distances and energies, per Cr, are from rougher runs with fewer k-points, on the structure relaxed from parallel spins. With the full k-points, and relaxed only where that promised a gain, this state lies 6.0 meV per Cr below parallel spins. Relaxing this order promised next to no gain, so its structure is the one to which the parallel start relaxed. The list leaves out further states, from 0.0 up.", "Without a U, the gap in r²SCAN of a compound with moments on an open d shell can be several times too narrow."]}}